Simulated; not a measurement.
{"formula": "PrGdOs2P2O2", "space_group": "P4mm", "property": "relaxed structure and formation energy", "method": {"name": "r²SCAN", "program": "our DFT code", "known_error": "On compounds of trivalent lanthanides with 4f in the core in our tests, it missed measured volumes by 1.5% and five formation enthalpies by 0.1 eV per atom on average. Its competing phases and elements may have used any of our builds. Put on one zero, their energies agreed within 0.13 meV per atom in nine of ten, but about one magnetic run in fifty ended in another state."}, "notes": ["A learned potential took the relaxation's first steps, and DFT finished it. No distortion of lower symmetry was looked for, except any that an order of spins or orbitals brings, so the crystal may be unstable against one.", "The values with spin–orbit coupling rest on a further run, with no atom moved and the spins started along c. All the others leave it out. The coupling's change in the states at the Fermi level is from a coarse mesh of k-points, which in our tests left it up to 0.06 per eV per atom off.", "The hull is built from a list of measured and predicted phases of these elements, in the same method. Most of those were relaxed by a learned potential and then loosely by DFT, which in a few left the potential's cell as it was.", "The states at the Fermi level are averaged over about 0.1 eV.", "A label such as P1 counts that element's sites, in the structure's order.", "Our list of phases has no other structure of this formula, so none was compared.", "Pr is calculated as trivalent, with its 4f electrons held in the core, so their moment and levels are left out. Its PAW file is pslibrary's, regenerated with an added f projector that was set by agreement with VASP.", "Holding 4f in the core leaves false steps in formation energy from one lanthanide to the next. In our tests against measurement, and relative to La₂O₃, the sesquioxides in plain r²SCAN are bound too weakly by 0.4 eV for each Pr, 0.25 for Nd and 0.1 for Sm, and too strongly by up to 0.1 for Tb to Er and 0.2 for Tm. Gd's and Lu's, with 4f in the valence, are 0.15 and 0.2 too weak on that scale. The steps are smaller in alloys. The energy above the hull mostly cancels these steps. A frozen 4f shell overstates the lanthanides' contraction.", "The formation energy isn't corrected for spin–orbit coupling.", "Its values with spin–orbit coupling are our DFT code's without it, plus the changes that VASP finds in r²SCAN, since our DFT code can't add it with our PAW files that hold 4f electrons in the core.", "r²SCAN can choose the wrong magnetic order in a metal."], "caution": "Some of these results are doubtful; see the notes after them.", "structure": {"cell": {"a": 4.02, "c": 8.216}, "sites": [["Pr", "1a", 0, 0, 0], ["Gd", "1b", 0.5, 0.5, 0.2814], ["Os", "2c", 0.5, 0, 0.6391], ["P", "1a", 0, 0, 0.4948], ["P", "1b", 0.5, 0.5, 0.7851], ["O", "2c", 0.5, 0, 0.1508]], "relaxed_in": "r²SCAN", "before_relaxation": {"source": "a calculated one from the Open Quantum Materials Database", "space_group": "P4mm", "cell": {"a": 4.031, "c": 8.172}, "sites": [["Pr", "1a", 0, 0, 0], ["Gd", "1b", 0.5, 0.5, 0.2811], ["Os", "2c", 0.5, 0, 0.6384], ["P", "1a", 0, 0, 0.4903], ["P", "1b", 0.5, 0.5, 0.7878], ["O", "2c", 0.5, 0, 0.1504]]}}, "values": {"formation_energy_eV_per_atom": -2.005, "energy_above_hull_meV_per_atom": 1, "band_gap_eV": 0.0, "states_at_fermi_level_per_eV_per_atom": 0.19, "unenhanced_sommerfeld_coefficient_mJ_per_K2_per_mol_of_atoms": 0.44, "density_g_per_cm3": 9.66, "volume_Å3_per_atom": 16.6, "magnetic_order_without_the_4f_moments_of_Pr": "antiferromagnetic", "kind_of_order_is_decided_in_this_method": false, "net_moment_without_the_4f_moments_of_Pr_μB_per_formula_unit": 0.0, "band_gap_with_spin_orbit_eV": 0.0, "states_at_fermi_level_with_spin_orbit_per_eV_per_atom": 0.21, "dimensions_of_bonding": 3, "is_polar": true, "nearest_neighbours_Å": {"Gd–O": 2.28, "Os–P": 2.33, "Pr–O": 2.36}, "neighbours": {"Pr": "4 O at 2.36 Å and 4 P at 3.35 Å", "Gd": "4 O at 2.28 Å and 4 P at 3.34 Å", "Os": "4 P (2 at 2.33 and 2 at 2.34 Å) and 4 Os at 2.84 Å [OsP₄ tetrahedron, angles 105 to 119°]", "P1": "4 Os at 2.33 Å and 4 Gd at 3.34 Å", "P2": "4 Os at 2.34 Å and 4 Pr at 3.35 Å", "O": "2 Gd at 2.28 Å and 2 Pr at 2.36 Å"}, "shortest_distances_of_other_pairs_Å": {"Gd–Os": 3.56, "Pr–Os": 3.58, "Pr–Gd": 3.66}, "lowest_mixture_of_other_formulas": [{"formula": "GdOsPO", "space_group": "P4/nmm", "share_of_atoms": 0.5, "formation_energy_eV_per_atom": -2.026, "structure_is_by_analogy": true}, {"formula": "PrOsPO", "space_group": "P4/nmm", "share_of_atoms": 0.5, "formation_energy_eV_per_atom": -1.986, "structure_is_from": "the Materials Project"}], "energy_above_that_mixture_meV_per_atom": 1}, "notes_on_the_results": {"notes": ["Through its 4 P and 4 O, Pr shares faces with 4 Pr, edges with 4 Gd and 4 Os, and corners with 4 Pr and 8 Os. Through its 4 P and 4 O, Gd shares faces with 4 Gd, edges with 4 Pr and 4 Os, and corners with 4 Gd and 8 Os. Through its 4 P, Os shares edges with 2 Pr, 2 Gd and 4 Os, and corners with 4 Pr, 4 Gd and 4 Os (Os–P–Os 118 to 119°).", "The formation energy is relative to double hcp Pr, ferromagnetic hcp Gd, hcp Os, black P (measured enthalpies usually start from red P or else from white P, which lies higher) and O₂ molecules.", "The magnetic order is undecided, since the lowest states are too close to rank with confidence.", "It has no gap, as the valence and conduction bands overlap, by at least 0.33 eV.", "In VASP's r²SCAN it has no gap with spin–orbit coupling, as the valence and conduction bands overlap by at least 0.03 eV. Without it there is none, as they overlap by at least 0.33 eV. The two overlaps come from different k-points, so a change in them needn't all be the coupling's.", "Its bands, in r²SCAN, touch or overlap only slightly, and that functional can close a real gap."]}, "run_times": {"relaxation_and_ground_state": ["The learned potential PET-OMat, first guess at the structure, which DFT may not use (8 atoms): 7 s on 4 vCPUs (AMD EPYC).", "Our DFT code, r²SCAN single point, 7 runs (8 atoms, spin-polarised): from 17 s (64 k-points) to 70 s (720 k-points) on 4 vCPUs (Intel Xeon), summing to 4.8 min.", "Our DFT code, r²SCAN single point, 6 runs (16 atoms, spin-polarised): from 7 s (200 k-points, light settings) to 55 s (360 k-points) on 16 vCPUs, summing to 2.0 min.", "Our DFT code, r²SCAN relaxation, 4 runs (spin-polarised): from 17 s (8 atoms, 294 k-points, 6 steps) to 86 s (16 atoms, 360 k-points, 5 steps) on 16 vCPUs (Intel Xeon), summing to 2.9 min.", "Our DFT code, r²SCAN single point with band energies, 4 runs (16 atoms, 360 k-points, spin-polarised): from 22 s (bands at 90 k-points) to 87 s (bands at 290 k-points) on 16 vCPUs, summing to 3.0 min."]}}